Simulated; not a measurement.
{"formula": "KInP", "space_group": "C2/m", "property": "refractive index and optical absorption", "method": {"name": "r²SCAN+rVV10 by independent particles, moved to HSE06's gap, without excitons, local fields, phonons or spin–orbit coupling", "program": "dft", "known_error": "In our tests on 54 crystals with direct gaps over 1.2 eV, it missed the refractive index measured below the gap by 3% on average, while Abbe numbers were about a quarter too high, and absorption near the edge was often only half the measured."}, "notes": ["The onsets share the error of HSE06's gap. In our tests on 150 semiconductors to which it gave 1 to 4 eV, HSE06 missed the measured gap by 0.3 eV on average, and was up to about 1 eV too narrow in ionic ones.", "Coordinates of k are in the reciprocal axes of the conventional cell."], "caution": "Some of these results are doubtful; see the notes after them.", "structure": {"cell": {"a": 10.912, "b": 4.2, "c": 7.631, "beta": 100.89}, "sites": [["K", "4i", 0.1196, 0, 0.3348], ["In", "4i", 0.3779, 0, 0.0508], ["P", "4i", 0.1825, 0, 0.777]], "relaxed_in": "r²SCAN+rVV10", "starting_structure": "a calculated one from the Alexandria database"}, "values": {"refractive_index_at_long_wavelengths": 2.81, "electronic_permittivity": 7.89, "refractive_index_at_589_nm": 3.38, "refractive_index_at_589_nm_by_polarisation": {"nearly perpendicular to the ab plane": 3.01, "along b": 3.52, "at 3° from a": 3.6}, "birefringence_at_long_wavelengths": 0.353, "birefringence_at_589_nm": 0.586, "abbe_number": null, "onset_of_direct_absorption_at_1_per_μm_eV": 1.58, "onset_above_band_gap_eV": 0.39, "onset_of_direct_absorption_at_10_per_μm_eV": 2.29, "direct_absorption_at_589_nm_per_μm": 5.1, "efficiency_of_an_ideal_solar_cell_0.5_μm_thick_by_direct_absorption_percent": 20.9}, "ground_state": {"method": "r²SCAN+rVV10", "program": "dft", "energy_above_hull_meV_per_atom": 0, "magnetic_order": "none"}, "notes_on_the_results": {"notes": ["Every transition is moved up by 0.32 eV, which makes the least direct gap 1.55 eV, as in HSE06. The band gap in HSE06 is 1.20 eV, and without phonons nothing is absorbed between the two.", "The transition across r²SCAN+rVV10's least direct gap, at a point near k = (0.72, 0, −0.16), is allowed: its Kane energy 2|p|²/m is 1.98 eV, as a mean over polarisations.", "Some polarisation reaches 1 per μm at 1.55 eV, and at 2.14 eV all of them do, a spread of 0.58 eV. The first polarisation lies at 20° from a and the last at 29° from c, 88° apart.", "Up to 9 eV, the mean ε₂, smoothed by 0.1 eV, has a peak of 16 at 4.4 eV.", "Light of 589 nm lies above the direct gap, so the index there is the real part of a complex one, which we haven't tested and which can change fast with the wavelength. The mean index rises by 0.2715 from 656 to 486 nm, for an Abbe number of 8.8, which doesn't count, since the crystal absorbs at or near those wavelengths.", "Sunlight (AM1.5G) offers 40.2 mA/cm² above the band gap of 1.20 eV, of which a film 500 nm thick on a mirror, with no reflection at its front, absorbs 25.6 by direct transitions. With only the radiative loss of a perfect absorber with that gap, a film's efficiency would be 20.9%. With so indirect a gap a real film also absorbs with a phonon's help, as silicon does, and could be far more efficient.", "The remaining notes are on the crystal's structure and ground state.", "At its size, the gap in r²SCAN+rVV10 is typically 20 to 40% too narrow, by our tests, and can be under half the real one."]}, "run_times": {"this_property": ["HSE06 single point with band energies (6 atoms, 108 k-points, bands at 6 k-points): 12 s on 16 vCPUs (AMD EPYC).", "r²SCAN+rVV10 single point with independent-particle optics (6 atoms, 200 k-points, 100-point k-mesh for the optics, 58 bands, k·p interpolation between the k-points): 22 s on 4 vCPUs (AMD EPYC).", "r²SCAN+rVV10 single point with independent-particle optics (6 atoms, 200 k-points, 1 k-point for the optics, 11 empty bands): 29 s on 4 vCPUs (Intel Xeon).", "Together these used 6.6 vCPU-minutes."]}}